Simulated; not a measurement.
{"material": "amorphous Al₀.₉Si₀.₁O₀.₃₄N₀.₈ on GaN", "family": "amorphous insulators on GaN and silicon carbide", "design": {"channel": "GaN", "host": "Al", "guest": "Si", "share": 0.1, "nitrogen": 0.7}, "what": "one periodic stack of amorphous Al₀.₉Si₀.₁O₀.₃₄N₀.₈ and GaN(0001), with two interfaces", "formula": "Al63Ga120H18N181O26Si7", "method": "Quenched from the melt with the learned potential PET-MAD, and partly relaxed in r²SCAN with the channel's inner planes held. The barriers use this stack's line-up, HSE06 edges for the channel, and dielectric-dependent PBE0 edges for the vibrating glass. The channel is two mirrored halves, whose backs are capped with hydrogen and face each other across a gap.", "check_against_measurements": {"summary": "Barriers for holes were compared with 18 photoemission values from three groups, mostly of simple oxides on GaN. A change of insulator within one group's values was 0.63 eV off, against 1.03 eV for predicting no change, but among the metal oxides alone it was hardly better than predicting no change. Barriers for electrons failed the same check (1.6 eV off, no better than no change), and oxynitrides, the interface's own dipole and the other properties are unchecked.", "properties": {"barrier for holes": {"bar": "missed, with an error in a change of 0.63 eV, where 0.5 was allowed and predicting no change gives 1.03", "least_change_taken_as_resolved": "0.65 eV"}}, "failed": {"barrier for electrons": "an error in a change of 1.63 eV, against a bar of 0.50 and 1.60 for predicting no change"}}, "known_limit": "Against 12 measured cases on GaN and SiC, ten of this method's conduction edges were within about 0.8 eV, as often high as low. MgO's was about 3 eV too low, and that of an oxide of Al and Ti 1.5 eV too high. So a change in the barrier for electrons between insulators was no better than predicting none.", "caveats": ["By our own rule, a cell is partly crystallised if its cations' strongest Bragg peak is over half a perfect crystal's. Glassy ones have 0.15 to 0.4 of it, and some lie between.", "The hybrid's gaps of these glasses can miss those of real films by about 2 eV either way. Silica's is 9.9 eV against a measured 8.9 (Afanas'ev and Stesmans, 2000), and MgO's barriers on GaN are 2.3 eV for holes and 0.1 for electrons, against a measured 1.2 and 2.8 (Supardan and colleagues, 2019)."], "quench_ps": 13.8, "partly_crystallised": false, "strongest_bragg_peak_of_the_cations": 0.243, "barriers_ev": {"electrons": 1.709, "holes": -0.342}, "r2scan_gap_at_one_k_point_ev": 1.096, "largest_force_left_ev_angstrom": 0.067, "structure_from_learned_potential": {"lattice_angstrom": [[9.567, 5.524, 0.0], [-9.567, 5.524, 0.0], [0.0, 0.0, 48.018]], "sites_fractional": [["Ga", 0.0025, 0.5037, 0.5868], ["Ga", 0.168, 0.8359, 0.5843], ["Ga", 0.0076, 0.0025, 0.5815], ["Ga", 0.171, 0.3375, 0.5823], ["Ga", 0.3375, 0.6703, 0.5808], ["Ga", 0.3382, 0.1735, 0.5822], ["Ga", 0.5022, 0.5027, 0.5832], ["Ga", 0.67, 0.8346, 0.5868], ["Ga", 0.5047, 0.0056, 0.5826], ["Ga", 0.6693, 0.3396, 0.588], ["Ga", 0.837, 0.6686, 0.5852], ["Ga", 0.8454, 0.1667, 0.5886], ["N", 0.1672, 0.6673, 0.5708], ["N", 0.3366, 0.0034, 0.5698], ["N", 0.1699, 0.1715, 0.5692], ["N", 0.3353, 0.5027, 0.5693], ["N", 0.5083, 0.8401, 0.5704], ["N", 0.5085, 0.3388, 0.5702], ["N", 0.6718, 0.671, 0.5714], ["N", 0.8365, 0.0013, 0.5724], ["N", 0.6786, 0.174, 0.5745], ["N", 0.8347, 0.5014, 0.5723], ["N", 0.0008, 0.8325, 0.5704], ["N", 0.0007, 0.3342, 0.5723], ["Ga", 0.1657, 0.6663, 0.5302], ["Ga", 0.3332, 0.9999, 0.5298], ["Ga", 0.1674, 0.1675, 0.5292], ["Ga", 0.3337, 0.5, 0.5292], ["Ga", 0.502, 0.8346, 0.5299], ["Ga", 0.5021, 0.3343, 0.5301], ["Ga", 0.6679, 0.6677, 0.5307], ["Ga", 0.8327, 0.0003, 0.5309], ["Ga", 0.6695, 0.1692, 0.5315], ["Ga", 0.833, 0.4998, 0.5312], ["Ga", 0.9998, 0.8322, 0.5299], ["Ga", 0.9992, 0.3333, 0.531], ["N", 0.0, 0.5, 0.5169], ["N", 0.1667, 0.8333, 0.5169], ["N", 0.0, 0.0, 0.5169], ["N", 0.1667, 0.3333, 0.5169], ["N", 0.3333, 0.6667, 0.5169], ["N", 0.3333, 0.1667, 0.5169], ["N", 0.5, 0.5, 0.5169], ["N", 0.6667, 0.8333, 0.5169], ["N", 0.5, 0.0, 0.5169], ["N", 0.6667, 0.3333, 0.5169], ["N", 0.8333, 0.6667, 0.5169], ["N", 0.8333, 0.1667, 0.5169], ["Ga", 0.0, 0.5, 0.4761], ["Ga", 0.1667, 0.8333, 0.4761], ["Ga", 0.0, 0.0, 0.4761], ["Ga", 0.1667, 0.3333, 0.4761], ["Ga", 0.3333, 0.6667, 0.4761], ["Ga", 0.3333, 0.1667, 0.4761], ["Ga", 0.5, 0.5, 0.4761], ["Ga", 0.6667, 0.8333, 0.4761], ["Ga", 0.5, 0.0, 0.4761], ["Ga", 0.6667, 0.3333, 0.4761], ["Ga", 0.8333, 0.6667, 0.4761], ["Ga", 0.8333, 0.1667, 0.4761], ["N", 0.1667, 0.6667, 0.4628], ["N", 0.3333, 1.0, 0.4628], ["N", 0.1667, 0.1667, 0.4628], ["N", 0.3333, 0.5, 0.4628], ["N", 0.5, 0.8333, 0.4628], ["N", 0.5, 0.3333, 0.4628], ["N", 0.6667, 0.6667, 0.4628], ["N", 0.8333, 1.0, 0.4628], ["N", 0.6667, 0.1667, 0.4628], ["N", 0.8333, 0.5, 0.4628], ["N", 0.0, 0.8333, 0.4628], ["N", 1.0, 0.3333, 0.4628], ["Ga", 0.1667, 0.6667, 0.4221], ["Ga", 0.3333, 1.0, 0.4221], ["Ga", 0.1667, 0.1667, 0.4221], ["Ga", 0.3333, 0.5, 0.4221], ["Ga", 0.5, 0.8333, 0.4221], ["Ga", 0.5, 0.3333, 0.4221], ["Ga", 0.6667, 0.6667, 0.4221], ["Ga", 0.8333, 1.0, 0.4221], ["Ga", 0.6667, 0.1667, 0.4221], ["Ga", 0.8333, 0.5, 0.4221], ["Ga", 0.0, 0.8333, 0.4221], ["Ga", 1.0, 0.3333, 0.4221], ["N", 0.0, 0.5, 0.4087], ["N", 0.1667, 0.8333, 0.4087], ["N", 0.0, 0.0, 0.4087], ["N", 0.1667, 0.3333, 0.4087], ["N", 0.3333, 0.6667, 0.4087], ["N", 0.3333, 0.1667, 0.4087], ["N", 0.5, 0.5, 0.4087], ["N", 0.6667, 0.8333, 0.4087], ["N", 0.5, 0.0, 0.4087], ["N", 0.6667, 0.3333, 0.4087], ["N", 0.8333, 0.6667, 0.4087], ["N", 0.8333, 0.1667, 0.4087], ["Ga", 0.0, 0.5, 0.368], ["Ga", 0.1667, 0.8333, 0.368], ["Ga", 0.0, 0.0, 0.368], ["Ga", 0.1667, 0.3333, 0.368], ["Ga", 0.3333, 0.6667, 0.368], ["Ga", 0.3333, 0.1667, 0.368], ["Ga", 0.5, 0.5, 0.368], ["Ga", 0.6667, 0.8333, 0.368], ["Ga", 0.5, 0.0, 0.368], ["Ga", 0.6667, 0.3333, 0.368], ["Ga", 0.8333, 0.6667, 0.368], ["Ga", 0.8333, 0.1667, 0.368], ["N", 0.1667, 0.6667, 0.3546], ["N", 0.3333, 1.0, 0.3546], ["N", 0.1667, 0.1667, 0.3546], ["N", 0.3333, 0.5, 0.3546], ["N", 0.5, 0.8333, 0.3546], ["N", 0.5, 0.3333, 0.3546], ["N", 0.6667, 0.6667, 0.3546], ["N", 0.8333, 1.0, 0.3546], ["N", 0.6667, 0.1667, 0.3546], ["N", 0.8333, 0.5, 0.3546], ["N", 0.0, 0.8333, 0.3546], ["N", 1.0, 0.3333, 0.3546], ["H", 0.3333, 1.0, 0.3334], ["H", 0.1667, 0.1667, 0.3334], ["H", 0.3333, 0.5, 0.3334], ["H", 0.5, 0.8333, 0.3334], ["H", 0.6667, 0.6667, 0.3334], ["H", 0.6667, 0.1667, 0.3334], ["H", 0.8333, 0.5, 0.3334], ["H", 0.0, 0.8333, 0.3334], ["H", 1.0, 0.3333, 0.3334], ["Ga", 0.0037, 0.5038, 0.001], ["Ga", 0.174, 0.8418, 0.0024], ["Ga", 0.0035, 0.0081, 0.0027], ["Ga", 0.1677, 0.3364, 0.0005], ["Ga", 0.3371, 0.6716, 0.0029], ["Ga", 0.3386, 0.1751, 0.0004], ["Ga", 0.5054, 0.5078, 1.0], ["Ga", 0.6719, 0.8377, 0.9991], ["Ga", 0.5046, 0.0044, 0.0016], ["Ga", 0.6698, 0.3407, 0.0002], ["Ga", 0.8359, 0.6708, 0.9997], ["Ga", 0.8379, 0.1734, 0.9971], ["N", 0.1708, 0.6716, 0.0143], ["N", 0.3408, 0.0093, 0.0144], ["N", 0.1711, 0.172, 0.0142], ["N", 0.3362, 0.5041, 0.0137], ["N", 0.5054, 0.8374, 0.0136], ["N", 0.5042, 0.3405, 0.0137], ["N", 0.6714, 0.6728, 0.0136], ["N", 0.8345, 0.0051, 0.0131], ["N", 0.6711, 0.173, 0.0122], ["N", 0.8367, 0.5054, 0.0136], ["N", 0.0023, 0.8384, 0.0136], ["N", 0.0018, 0.3367, 0.014], ["Ga", 0.1667, 0.6667, 0.0549], ["Ga", 0.3345, 0.0016, 0.0547], ["Ga", 0.1676, 0.1676, 0.0547], ["Ga", 0.3337, 0.4998, 0.0544], ["Ga", 0.5014, 0.834, 0.0545], ["Ga", 0.5007, 0.3343, 0.0542], ["Ga", 0.6674, 0.6675, 0.0541], ["Ga", 0.8329, 0.0009, 0.0539], ["Ga", 0.6684, 0.1682, 0.0536], ["Ga", 0.8337, 0.5008, 0.0542], ["Ga", 0.9996, 0.8333, 0.0544], ["Ga", 0.9998, 0.333, 0.0541], ["N", 0.0, 0.5, 0.0674], ["N", 0.1667, 0.8333, 0.0674], ["N", 0.0, 0.0, 0.0674], ["N", 0.1667, 0.3333, 0.0674], ["N", 0.3333, 0.6667, 0.0674], ["N", 0.3333, 0.1667, 0.0674], ["N", 0.5, 0.5, 0.0674], ["N", 0.6667, 0.8333, 0.0674], ["N", 0.5, 0.0, 0.0674], ["N", 0.6667, 0.3333, 0.0674], ["N", 0.8333, 0.6667, 0.0674], ["N", 0.8333, 0.1667, 0.0674], ["Ga", 0.0, 0.5, 0.1082], ["Ga", 0.1667, 0.8333, 0.1082], ["Ga", 0.0, 0.0, 0.1082], ["Ga", 0.1667, 0.3333, 0.1082], ["Ga", 0.3333, 0.6667, 0.1082], ["Ga", 0.3333, 0.1667, 0.1082], ["Ga", 0.5, 0.5, 0.1082], ["Ga", 0.6667, 0.8333, 0.1082], ["Ga", 0.5, 0.0, 0.1082], ["Ga", 0.6667, 0.3333, 0.1082], ["Ga", 0.8333, 0.6667, 0.1082], ["Ga", 0.8333, 0.1667, 0.1082], ["N", 0.1667, 0.6667, 0.1215], ["N", 0.3333, 1.0, 0.1215], ["N", 0.1667, 0.1667, 0.1215], ["N", 0.3333, 0.5, 0.1215], ["N", 0.5, 0.8333, 0.1215], ["N", 0.5, 0.3333, 0.1215], ["N", 0.6667, 0.6667, 0.1215], ["N", 0.8333, 1.0, 0.1215], ["N", 0.6667, 0.1667, 0.1215], ["N", 0.8333, 0.5, 0.1215], ["N", 0.0, 0.8333, 0.1215], ["N", 1.0, 0.3333, 0.1215], ["Ga", 0.1667, 0.6667, 0.1623], ["Ga", 0.3333, 1.0, 0.1623], ["Ga", 0.1667, 0.1667, 0.1623], ["Ga", 0.3333, 0.5, 0.1623], ["Ga", 0.5, 0.8333, 0.1623], ["Ga", 0.5, 0.3333, 0.1623], ["Ga", 0.6667, 0.6667, 0.1623], ["Ga", 0.8333, 1.0, 0.1623], ["Ga", 0.6667, 0.1667, 0.1623], ["Ga", 0.8333, 0.5, 0.1623], ["Ga", 0.0, 0.8333, 0.1623], ["Ga", 1.0, 0.3333, 0.1623], ["N", 0.0, 0.5, 0.1756], ["N", 0.1667, 0.8333, 0.1756], ["N", 0.0, 0.0, 0.1756], ["N", 0.1667, 0.3333, 0.1756], ["N", 0.3333, 0.6667, 0.1756], ["N", 0.3333, 0.1667, 0.1756], ["N", 0.5, 0.5, 0.1756], ["N", 0.6667, 0.8333, 0.1756], ["N", 0.5, 0.0, 0.1756], ["N", 0.6667, 0.3333, 0.1756], ["N", 0.8333, 0.6667, 0.1756], ["N", 0.8333, 0.1667, 0.1756], ["Ga", 0.0, 0.5, 0.2163], ["Ga", 0.1667, 0.8333, 0.2163], ["Ga", 0.0, 0.0, 0.2163], ["Ga", 0.1667, 0.3333, 0.2163], ["Ga", 0.3333, 0.6667, 0.2163], ["Ga", 0.3333, 0.1667, 0.2163], ["Ga", 0.5, 0.5, 0.2163], ["Ga", 0.6667, 0.8333, 0.2163], ["Ga", 0.5, 0.0, 0.2163], ["Ga", 0.6667, 0.3333, 0.2163], ["Ga", 0.8333, 0.6667, 0.2163], ["Ga", 0.8333, 0.1667, 0.2163], ["N", 0.1667, 0.6667, 0.2297], ["N", 0.3333, 1.0, 0.2297], ["N", 0.1667, 0.1667, 0.2297], ["N", 0.3333, 0.5, 0.2297], ["N", 0.5, 0.8333, 0.2297], ["N", 0.5, 0.3333, 0.2297], ["N", 0.6667, 0.6667, 0.2297], ["N", 0.8333, 1.0, 0.2297], ["N", 0.6667, 0.1667, 0.2297], ["N", 0.8333, 0.5, 0.2297], ["N", 0.0, 0.8333, 0.2297], ["N", 1.0, 0.3333, 0.2297], ["H", 0.3333, 1.0, 0.2509], ["H", 0.1667, 0.1667, 0.2509], ["H", 0.3333, 0.5, 0.2509], ["H", 0.5, 0.8333, 0.2509], ["H", 0.6667, 0.6667, 0.2509], ["H", 0.6667, 0.1667, 0.2509], ["H", 0.8333, 0.5, 0.2509], ["H", 0.0, 0.8333, 0.2509], ["H", 1.0, 0.3333, 0.2509], ["N", 0.7016, 0.1221, 0.8917], ["Al", 0.3646, 0.1864, 0.8939], ["N", 0.2105, 0.8573, 0.8206], ["Al", 0.8763, 0.1719, 0.7451], ["Al", 0.0147, 0.8452, 0.9514], ["N", 0.8755, 0.7629, 0.853], ["O", 0.1726, 0.3413, 0.6222], ["Al", 0.1829, 0.1814, 0.9454], ["Al", 0.3844, 0.3546, 0.7402], ["Si", 0.0237, 0.2388, 0.8393], ["N", 0.5997, 0.2714, 0.8096], ["Al", 0.5454, 0.937, 0.7075], ["Al", 0.1907, 0.8704, 0.9014], ["N", 0.9091, 0.3234, 0.7259], ["Al", 0.3474, 0.0135, 0.9491], ["Si", 0.7879, 0.6087, 0.8358], ["O", 0.6297, 0.9899, 0.6763], ["N", 0.1352, 0.1139, 0.6675], ["N", 0.3419, 0.1884, 0.621], ["N", 0.3614, 0.0705, 0.6661], ["N", 0.6527, 0.344, 0.6312], ["Si", 0.5303, 0.3217, 0.8385], ["Al", 0.2672, 0.5936, 0.6741], ["Al", 0.9368, 0.4717, 0.7479], ["Al", 0.8922, 0.0738, 0.7918], ["N", 0.0087, 0.5091, 0.9612], ["O", 0.4503, 0.6055, 0.8649], ["Al", 0.0148, 0.9425, 0.6869], ["Al", 0.8347, 0.8977, 0.8455], ["Al", 0.183, 0.9266, 0.7882], ["N", 0.2929, 0.1253, 0.7837], ["Al", 0.3313, 0.4848, 0.8387], ["N", 0.3214, 0.4965, 0.9115], ["N", 0.3698, 0.0295, 0.9113], ["N", 0.68, 0.4635, 0.8551], ["Al", 0.4868, 0.7768, 0.8758], ["N", 0.8358, 0.5706, 0.7434], ["N", 0.9338, 0.4721, 0.7864], ["O", 0.2413, 0.878, 0.7588], ["Al", 0.8357, 0.4885, 0.6426], ["N", 0.7776, 0.1479, 0.78], ["N", 0.5265, 0.3799, 0.7649], ["N", 0.1888, 0.1849, 0.9063], ["N", 0.9262, 0.5605, 0.6769], ["N", 0.8441, 0.6799, 0.9587], ["Al", 0.5046, 0.0077, 0.8911], ["Si", 0.9939, 0.0728, 0.6455], ["N", 0.3716, 0.9146, 0.7152], ["Al", 0.2523, 0.7523, 0.737], ["O", 0.7378, 0.7521, 0.7543], ["Al", 0.1689, 0.1992, 0.7798], ["Al", 0.4927, 0.6674, 0.6365], ["O", 0.4795, 0.9738, 0.9624], ["N", 0.8951, 0.1523, 0.6346], ["Al", 0.3173, 0.1931, 0.6855], ["Al", 0.3374, 0.7924, 0.8214], ["N", 0.1757, 0.3398, 0.9606], ["Al", 0.1684, 0.6806, 0.9488], ["Al", 0.6893, 0.4792, 0.8932], ["N", 0.083, 0.6154, 0.7242], ["Al", 0.8245, 0.2923, 0.904], ["N", 0.773, 0.9096, 0.81], ["O", 0.0662, 0.601, 0.859], ["O", 0.6724, 0.3764, 0.961], ["Al", 0.6922, 0.7469, 0.7905], ["Al", 0.7902, 0.2992, 0.8002], ["N", 0.3218, 0.1816, 0.7233], ["O", 0.3676, 0.7017, 0.6192], ["O", 0.6589, 0.6275, 0.9084], ["N", 0.4123, 0.8816, 0.8595], ["O", 0.838, 0.6549, 0.6257], ["O", 0.3392, 0.675, 0.9604], ["Al", 0.5069, 0.8404, 0.9464], ["Al", 0.7722, 0.7498, 0.6471], ["O", 0.4889, 0.0084, 0.6223], ["O", 0.9428, 0.6268, 0.8223], ["Al", 0.5071, 0.3535, 0.9461], ["Al", 0.0423, 0.5199, 0.8232], ["N", 0.6713, 0.8401, 0.9582], ["N", 0.8703, 0.9259, 0.6648], ["Al", 0.5892, 0.0049, 0.7708], ["N", 0.2488, 0.5803, 0.8155], ["Al", 0.9497, 0.6646, 0.7111], ["Al", 0.3144, 0.5543, 0.7798], ["Al", 0.6607, 0.5419, 0.7437], ["N", 0.4772, 0.5023, 0.6218], ["N", 0.4307, 0.1766, 0.8587], ["N", 0.3464, 0.1804, 0.9601], ["Al", 0.3505, 0.0432, 0.7392], ["Al", 0.0133, 0.3447, 0.9472], ["Al", 0.2067, 0.0215, 0.6383], ["Al", 0.4782, 0.5192, 0.8965], ["N", 0.1798, 0.8457, 0.6234], ["N", 0.7253, 0.6067, 0.8028], ["N", 0.4986, 0.9015, 0.8018], ["Al", 0.89, 0.6254, 0.7837], ["N", 0.5074, 0.5175, 0.9601], ["N", 0.6718, 0.8899, 0.8624], ["O", 0.3374, 0.6627, 0.7499], ["Al", 0.0364, 0.3597, 0.6406], ["Al", 0.5783, 0.4533, 0.6458], ["Al", 0.321, 0.337, 0.6359], ["Al", 0.5319, 0.4856, 0.7958], ["Al", 0.9225, 0.8848, 0.7507], ["Al", 0.6258, 0.9235, 0.8267], ["O", 0.9354, 0.328, 0.8325], ["Al", 0.3144, 0.992, 0.8486], ["O", 0.5004, 0.8503, 0.9103], ["O", 0.5099, 0.1148, 0.761], ["N", 0.1134, 0.4265, 0.6744], ["Si", 0.5127, 0.5446, 0.687], ["N", 0.0596, 0.1922, 0.8089], ["N", 0.18, 0.8486, 0.9631], ["Al", 0.677, 0.6758, 0.9448], ["N", 0.9331, 0.0913, 0.8597], ["N", 0.6703, 0.6014, 0.6702], ["Al", 0.1695, 0.3443, 0.8963], ["N", 0.8618, 0.1767, 0.9584], ["O", 0.9653, 0.843, 0.718], ["N", 0.6082, 0.9092, 0.7403], ["O", 0.0967, 0.8454, 0.6763], ["N", 0.5059, 0.6295, 0.7826], ["Al", 0.3366, 0.5039, 0.948], ["Si", 0.7901, 0.0329, 0.8835], ["N", 0.8345, 0.4651, 0.9091], ["N", 0.1583, 0.7007, 0.9127], ["O", 0.0568, 0.895, 0.9178], ["N", 0.506, 0.3615, 0.9072], ["N", 0.152, 0.9368, 0.8695], ["Al", 0.8388, 0.0106, 0.9449], ["Al", 0.2829, 0.9024, 0.6832], ["Si", 0.481, 0.2218, 0.7818], ["N", 0.4314, 0.399, 0.8267], ["Al", 0.0541, 0.7748, 0.8469], ["Al", 0.0026, 0.4556, 0.6978], ["O", 0.0144, 0.012, 0.9617], ["Al", 0.5286, 0.7124, 0.7459], ["N", 0.4197, 0.3717, 0.6711], ["N", 0.2603, 0.7477, 0.6652], ["O", 0.2643, 0.3748, 0.7649], ["O", 0.0434, 0.0076, 0.6198], ["Al", 0.4859, 0.1613, 0.6375], ["Al", 0.8458, 0.5107, 0.9469], ["Al", 0.0405, 0.0096, 0.8929], ["N", 0.8691, 0.9898, 0.909], ["N", 0.6662, 0.8204, 0.6271], ["N", 0.9721, 0.0716, 0.7571], ["N", 0.9915, 0.4939, 0.6262], ["Al", 0.0395, 0.5465, 0.8943], ["O", 0.9947, 0.8264, 0.7787], ["N", 0.5115, 0.5414, 0.7235], ["Al", 0.7354, 0.9787, 0.6516], ["Al", 0.3415, 0.8387, 0.6324], ["Al", 0.0802, 0.6951, 0.6518], ["N", 0.4472, 0.6441, 0.6744], ["N", 0.0156, 0.365, 0.9073], ["O", 0.1691, 0.3557, 0.8575]]}, "structure_after_r2scan": {"lattice_angstrom": [[9.567, 5.524, 0.0], [-9.567, 5.524, 0.0], [0.0, 0.0, 48.018]], "sites_fractional": [["Ga", 0.998, 0.4989, 0.5865], ["Ga", 0.1643, 0.8321, 0.584], ["Ga", 0.0035, 0.9988, 0.5814], ["Ga", 0.1674, 0.3342, 0.5823], ["Ga", 0.3339, 0.6671, 0.5807], ["Ga", 0.3335, 0.1687, 0.5823], ["Ga", 0.498, 0.4986, 0.5832], ["Ga", 0.6658, 0.83, 0.5869], ["Ga", 0.5006, 0.0014, 0.5827], ["Ga", 0.6648, 0.3355, 0.5879], ["Ga", 0.8334, 0.6652, 0.5852], ["Ga", 0.8418, 0.1626, 0.5888], ["N", 0.1636, 0.6636, 0.5706], ["N", 0.3334, 0.9999, 0.5697], ["N", 0.166, 0.1682, 0.5692], ["N", 0.3318, 0.4999, 0.5692], ["N", 0.505, 0.8368, 0.5703], ["N", 0.5042, 0.3345, 0.5702], ["N", 0.6683, 0.6672, 0.5714], ["N", 0.8326, 0.9974, 0.5723], ["N", 0.6747, 0.1703, 0.5744], ["N", 0.8307, 0.4981, 0.5721], ["N", 0.9971, 0.8292, 0.5702], ["N", 0.9973, 0.3302, 0.5721], ["Ga", 0.1653, 0.6659, 0.5303], ["Ga", 0.3331, 0.9997, 0.5298], ["Ga", 0.1671, 0.1673, 0.5293], ["Ga", 0.3333, 0.4997, 0.5293], ["Ga", 0.5018, 0.8344, 0.53], ["Ga", 0.5016, 0.3339, 0.5302], ["Ga", 0.6676, 0.6674, 0.5308], ["Ga", 0.8322, 0.9999, 0.531], ["Ga", 0.6691, 0.1687, 0.5317], ["Ga", 0.8325, 0.4996, 0.5312], ["Ga", 0.9993, 0.8318, 0.53], ["Ga", 0.9988, 0.3328, 0.531], ["N", 0.0, 0.5, 0.5169], ["N", 0.1667, 0.8333, 0.5169], ["N", 0.0, 0.0, 0.5169], ["N", 0.1667, 0.3333, 0.5169], ["N", 0.3333, 0.6667, 0.5169], ["N", 0.3333, 0.1667, 0.5169], ["N", 0.5, 0.5, 0.5169], ["N", 0.6667, 0.8333, 0.5169], ["N", 0.5, 0.0, 0.5169], ["N", 0.6667, 0.3333, 0.5169], ["N", 0.8333, 0.6667, 0.5169], ["N", 0.8333, 0.1667, 0.5169], ["Ga", 0.0, 0.5, 0.4761], ["Ga", 0.1667, 0.8333, 0.4761], ["Ga", 0.0, 0.0, 0.4761], ["Ga", 0.1667, 0.3333, 0.4761], ["Ga", 0.3333, 0.6667, 0.4761], ["Ga", 0.3333, 0.1667, 0.4761], ["Ga", 0.5, 0.5, 0.4761], ["Ga", 0.6667, 0.8333, 0.4761], ["Ga", 0.5, 0.0, 0.4761], ["Ga", 0.6667, 0.3333, 0.4761], ["Ga", 0.8333, 0.6667, 0.4761], ["Ga", 0.8333, 0.1667, 0.4761], ["N", 0.1667, 0.6667, 0.4628], ["N", 0.3333, 1.0, 0.4628], ["N", 0.1667, 0.1667, 0.4628], ["N", 0.3333, 0.5, 0.4628], ["N", 0.5, 0.8333, 0.4628], ["N", 0.5, 0.3333, 0.4628], ["N", 0.6667, 0.6667, 0.4628], ["N", 0.8333, 1.0, 0.4628], ["N", 0.6667, 0.1667, 0.4628], ["N", 0.8333, 0.5, 0.4628], ["N", 0.0, 0.8333, 0.4628], ["N", 1.0, 0.3333, 0.4628], ["Ga", 0.1667, 0.6667, 0.4221], ["Ga", 0.3333, 1.0, 0.4221], ["Ga", 0.1667, 0.1667, 0.4221], ["Ga", 0.3333, 0.5, 0.4221], ["Ga", 0.5, 0.8333, 0.4221], ["Ga", 0.5, 0.3333, 0.4221], ["Ga", 0.6667, 0.6667, 0.4221], ["Ga", 0.8333, 1.0, 0.4221], ["Ga", 0.6667, 0.1667, 0.4221], ["Ga", 0.8333, 0.5, 0.4221], ["Ga", 0.0, 0.8333, 0.4221], ["Ga", 1.0, 0.3333, 0.4221], ["N", 0.0, 0.5, 0.4087], ["N", 0.1667, 0.8333, 0.4087], ["N", 0.0, 0.0, 0.4087], ["N", 0.1667, 0.3333, 0.4087], ["N", 0.3333, 0.6667, 0.4087], ["N", 0.3333, 0.1667, 0.4087], ["N", 0.5, 0.5, 0.4087], ["N", 0.6667, 0.8333, 0.4087], ["N", 0.5, 0.0, 0.4087], ["N", 0.6667, 0.3333, 0.4087], ["N", 0.8333, 0.6667, 0.4087], ["N", 0.8333, 0.1667, 0.4087], ["Ga", 0.0, 0.5, 0.368], ["Ga", 0.1667, 0.8333, 0.368], ["Ga", 0.0, 0.0, 0.368], ["Ga", 0.1667, 0.3333, 0.368], ["Ga", 0.3333, 0.6667, 0.368], ["Ga", 0.3333, 0.1667, 0.368], ["Ga", 0.5, 0.5, 0.368], ["Ga", 0.6667, 0.8333, 0.368], ["Ga", 0.5, 0.0, 0.368], ["Ga", 0.6667, 0.3333, 0.368], ["Ga", 0.8333, 0.6667, 0.368], ["Ga", 0.8333, 0.1667, 0.368], ["N", 0.1667, 0.6667, 0.3546], ["N", 0.3333, 1.0, 0.3546], ["N", 0.1667, 0.1667, 0.3546], ["N", 0.3333, 0.5, 0.3546], ["N", 0.5, 0.8333, 0.3546], ["N", 0.5, 0.3333, 0.3546], ["N", 0.6667, 0.6667, 0.3546], ["N", 0.8333, 1.0, 0.3546], ["N", 0.6667, 0.1667, 0.3546], ["N", 0.8333, 0.5, 0.3546], ["N", 0.0, 0.8333, 0.3546], ["N", 1.0, 0.3333, 0.3546], ["H", 0.3333, 1.0, 0.3334], ["H", 0.1667, 0.1667, 0.3334], ["H", 0.3333, 0.5, 0.3334], ["H", 0.5, 0.8333, 0.3334], ["H", 0.6667, 0.6667, 0.3334], ["H", 0.6667, 0.1667, 0.3334], ["H", 0.8333, 0.5, 0.3334], ["H", 0.0, 0.8333, 0.3334], ["H", 1.0, 0.3333, 0.3334], ["Ga", 0.9985, 0.4976, 0.0005], ["Ga", 0.1692, 0.836, 0.0018], ["Ga", 0.9994, 0.0027, 0.0022], ["Ga", 0.1629, 0.3307, 1.0], ["Ga", 0.3325, 0.6663, 0.0022], ["Ga", 0.334, 0.1693, 0.9999], ["Ga", 0.5005, 0.5021, 0.9994], ["Ga", 0.6667, 0.8318, 0.9987], ["Ga", 0.4999, 0.9988, 0.0009], ["Ga", 0.6649, 0.3354, 0.9998], ["Ga", 0.8311, 0.6651, 0.9992], ["Ga", 0.8337, 0.1674, 0.9968], ["N", 0.1666, 0.6663, 0.014], ["N", 0.3365, 0.0038, 0.0141], ["N", 0.1671, 0.1669, 0.0139], ["N", 0.332, 0.4994, 0.0134], ["N", 0.5008, 0.8324, 0.0134], ["N", 0.4997, 0.3353, 0.0135], ["N", 0.667, 0.6674, 0.0133], ["N", 0.8305, 0.9994, 0.013], ["N", 0.6666, 0.168, 0.0119], ["N", 0.8322, 0.5002, 0.0134], ["N", 0.998, 0.8332, 0.0135], ["N", 0.9978, 0.3315, 0.0138], ["Ga", 0.1663, 0.6661, 0.0545], ["Ga", 0.3342, 0.0012, 0.0544], ["Ga", 0.1672, 0.1672, 0.0544], ["Ga", 0.3332, 0.4994, 0.0541], ["Ga", 0.5008, 0.8334, 0.0543], ["Ga", 0.5002, 0.3338, 0.054], ["Ga", 0.6669, 0.667, 0.0538], ["Ga", 0.8324, 0.0003, 0.0537], ["Ga", 0.6677, 0.1675, 0.0533], ["Ga", 0.8332, 0.5003, 0.054], ["Ga", 0.999, 0.8329, 0.0542], ["Ga", 0.9994, 0.3326, 0.0539], ["N", 0.0, 0.5, 0.0674], ["N", 0.1667, 0.8333, 0.0674], ["N", 0.0, 0.0, 0.0674], ["N", 0.1667, 0.3333, 0.0674], ["N", 0.3333, 0.6667, 0.0674], ["N", 0.3333, 0.1667, 0.0674], ["N", 0.5, 0.5, 0.0674], ["N", 0.6667, 0.8333, 0.0674], ["N", 0.5, 0.0, 0.0674], ["N", 0.6667, 0.3333, 0.0674], ["N", 0.8333, 0.6667, 0.0674], ["N", 0.8333, 0.1667, 0.0674], ["Ga", 0.0, 0.5, 0.1082], ["Ga", 0.1667, 0.8333, 0.1082], ["Ga", 0.0, 0.0, 0.1082], ["Ga", 0.1667, 0.3333, 0.1082], ["Ga", 0.3333, 0.6667, 0.1082], ["Ga", 0.3333, 0.1667, 0.1082], ["Ga", 0.5, 0.5, 0.1082], ["Ga", 0.6667, 0.8333, 0.1082], ["Ga", 0.5, 0.0, 0.1082], ["Ga", 0.6667, 0.3333, 0.1082], ["Ga", 0.8333, 0.6667, 0.1082], ["Ga", 0.8333, 0.1667, 0.1082], ["N", 0.1667, 0.6667, 0.1215], ["N", 0.3333, 1.0, 0.1215], ["N", 0.1667, 0.1667, 0.1215], ["N", 0.3333, 0.5, 0.1215], ["N", 0.5, 0.8333, 0.1215], ["N", 0.5, 0.3333, 0.1215], ["N", 0.6667, 0.6667, 0.1215], ["N", 0.8333, 1.0, 0.1215], ["N", 0.6667, 0.1667, 0.1215], ["N", 0.8333, 0.5, 0.1215], ["N", 0.0, 0.8333, 0.1215], ["N", 1.0, 0.3333, 0.1215], ["Ga", 0.1667, 0.6667, 0.1623], ["Ga", 0.3333, 1.0, 0.1623], ["Ga", 0.1667, 0.1667, 0.1623], ["Ga", 0.3333, 0.5, 0.1623], ["Ga", 0.5, 0.8333, 0.1623], ["Ga", 0.5, 0.3333, 0.1623], ["Ga", 0.6667, 0.6667, 0.1623], ["Ga", 0.8333, 1.0, 0.1623], ["Ga", 0.6667, 0.1667, 0.1623], ["Ga", 0.8333, 0.5, 0.1623], ["Ga", 0.0, 0.8333, 0.1623], ["Ga", 1.0, 0.3333, 0.1623], ["N", 0.0, 0.5, 0.1756], ["N", 0.1667, 0.8333, 0.1756], ["N", 0.0, 0.0, 0.1756], ["N", 0.1667, 0.3333, 0.1756], ["N", 0.3333, 0.6667, 0.1756], ["N", 0.3333, 0.1667, 0.1756], ["N", 0.5, 0.5, 0.1756], ["N", 0.6667, 0.8333, 0.1756], ["N", 0.5, 0.0, 0.1756], ["N", 0.6667, 0.3333, 0.1756], ["N", 0.8333, 0.6667, 0.1756], ["N", 0.8333, 0.1667, 0.1756], ["Ga", 0.0, 0.5, 0.2163], ["Ga", 0.1667, 0.8333, 0.2163], ["Ga", 0.0, 0.0, 0.2163], ["Ga", 0.1667, 0.3333, 0.2163], ["Ga", 0.3333, 0.6667, 0.2163], ["Ga", 0.3333, 0.1667, 0.2163], ["Ga", 0.5, 0.5, 0.2163], ["Ga", 0.6667, 0.8333, 0.2163], ["Ga", 0.5, 0.0, 0.2163], ["Ga", 0.6667, 0.3333, 0.2163], ["Ga", 0.8333, 0.6667, 0.2163], ["Ga", 0.8333, 0.1667, 0.2163], ["N", 0.1667, 0.6667, 0.2297], ["N", 0.3333, 1.0, 0.2297], ["N", 0.1667, 0.1667, 0.2297], ["N", 0.3333, 0.5, 0.2297], ["N", 0.5, 0.8333, 0.2297], ["N", 0.5, 0.3333, 0.2297], ["N", 0.6667, 0.6667, 0.2297], ["N", 0.8333, 1.0, 0.2297], ["N", 0.6667, 0.1667, 0.2297], ["N", 0.8333, 0.5, 0.2297], ["N", 0.0, 0.8333, 0.2297], ["N", 1.0, 0.3333, 0.2297], ["H", 0.3333, 1.0, 0.2509], ["H", 0.1667, 0.1667, 0.2509], ["H", 0.3333, 0.5, 0.2509], ["H", 0.5, 0.8333, 0.2509], ["H", 0.6667, 0.6667, 0.2509], ["H", 0.6667, 0.1667, 0.2509], ["H", 0.8333, 0.5, 0.2509], ["H", 0.0, 0.8333, 0.2509], ["H", 1.0, 0.3333, 0.2509], ["N", 0.6889, 0.108, 0.8908], ["Al", 0.3512, 0.1721, 0.8934], ["N", 0.1929, 0.8389, 0.8202], ["Al", 0.858, 0.1549, 0.7446], ["Al", 0.0055, 0.8356, 0.9508], ["N", 0.8579, 0.7453, 0.8524], ["O", 0.1651, 0.3342, 0.622], ["Al", 0.1732, 0.1703, 0.9446], ["Al", 0.3668, 0.3389, 0.7399], ["Si", 0.0085, 0.2205, 0.8388], ["N", 0.5818, 0.2543, 0.809], ["Al", 0.5308, 0.9251, 0.7076], ["Al", 0.1758, 0.8575, 0.9006], ["N", 0.8915, 0.3062, 0.7252], ["Al", 0.3379, 0.0025, 0.9483], ["Si", 0.7706, 0.5912, 0.8352], ["O", 0.6156, 0.9782, 0.6763], ["N", 0.1254, 0.1055, 0.6671], ["N", 0.3328, 0.1787, 0.6209], ["N", 0.3538, 0.0621, 0.6661], ["N", 0.6445, 0.3372, 0.6308], ["Si", 0.5132, 0.3036, 0.8382], ["Al", 0.2552, 0.5853, 0.6748], ["Al", 0.9187, 0.4532, 0.7477], ["Al", 0.8739, 0.0568, 0.7914], ["N", 0.9996, 0.4988, 0.9607], ["O", 0.4353, 0.5907, 0.8642], ["Al", 0.0049, 0.9347, 0.6872], ["Al", 0.8178, 0.8801, 0.8449], ["Al", 0.1636, 0.9079, 0.788], ["N", 0.2739, 0.1058, 0.782], ["Al", 0.3149, 0.4686, 0.838], ["N", 0.3099, 0.4829, 0.9109], ["N", 0.3562, 0.0151, 0.9106], ["N", 0.6626, 0.4463, 0.8545], ["Al", 0.4707, 0.7616, 0.8753], ["N", 0.8167, 0.5513, 0.7432], ["N", 0.915, 0.4521, 0.7861], ["O", 0.2214, 0.8599, 0.7585], ["Al", 0.8279, 0.4799, 0.6426], ["N", 0.7594, 0.1303, 0.7795], ["N", 0.5082, 0.363, 0.7646], ["N", 0.176, 0.1717, 0.9055], ["N", 0.9173, 0.5534, 0.6765], ["N", 0.8355, 0.67, 0.9582], ["Al", 0.4908, 0.9947, 0.8899], ["Si", 0.9843, 0.064, 0.6455], ["N", 0.3568, 0.9016, 0.7155], ["Al", 0.2353, 0.7368, 0.7369], ["O", 0.7204, 0.7342, 0.7537], ["Al", 0.1479, 0.1797, 0.7786], ["Al", 0.4829, 0.6585, 0.6366], ["O", 0.4702, 0.9634, 0.9619], ["N", 0.8865, 0.1434, 0.634], ["Al", 0.3075, 0.1832, 0.6854], ["Al", 0.3196, 0.7736, 0.821], ["N", 0.1671, 0.3297, 0.9601], ["Al", 0.1578, 0.6702, 0.948], ["Al", 0.6762, 0.4642, 0.8924], ["N", 0.0657, 0.599, 0.7242], ["Al", 0.8123, 0.2776, 0.903], ["N", 0.755, 0.8921, 0.8095], ["O", 0.049, 0.5834, 0.8585], ["O", 0.6637, 0.3675, 0.9607], ["Al", 0.6742, 0.729, 0.7901], ["Al", 0.7694, 0.2805, 0.7997], ["N", 0.3048, 0.1664, 0.7227], ["O", 0.3614, 0.6967, 0.619], ["O", 0.6469, 0.6133, 0.908], ["N", 0.3961, 0.8659, 0.859], ["O", 0.8302, 0.6487, 0.6255], ["O", 0.3302, 0.665, 0.9601], ["Al", 0.4972, 0.8302, 0.9457], ["Al", 0.7633, 0.7416, 0.6473], ["O", 0.4803, 0.0017, 0.622], ["O", 0.9244, 0.6085, 0.8217], ["Al", 0.4976, 0.3428, 0.9454], ["Al", 0.0239, 0.5003, 0.8227], ["N", 0.6614, 0.8298, 0.9578], ["N", 0.8605, 0.9187, 0.6649], ["Al", 0.5707, 0.9876, 0.7705], ["N", 0.2309, 0.562, 0.8147], ["Al", 0.9307, 0.6466, 0.7117], ["Al", 0.2964, 0.5361, 0.779], ["Al", 0.6435, 0.5282, 0.7442], ["N", 0.4684, 0.4943, 0.6215], ["N", 0.416, 0.1583, 0.8584], ["N", 0.3381, 0.1705, 0.9595], ["Al", 0.3306, 0.0279, 0.7399], ["Al", 0.004, 0.3342, 0.9465], ["Al", 0.1958, 0.0104, 0.6389], ["Al", 0.4664, 0.5058, 0.8955], ["N", 0.1727, 0.8378, 0.6229], ["N", 0.707, 0.5887, 0.8022], ["N", 0.4808, 0.8834, 0.8014], ["Al", 0.8719, 0.6068, 0.7835], ["N", 0.4988, 0.5076, 0.9595], ["N", 0.6562, 0.8742, 0.8619], ["O", 0.3208, 0.6462, 0.7492], ["Al", 0.0278, 0.3514, 0.6406], ["Al", 0.5698, 0.4457, 0.6456], ["Al", 0.3127, 0.3278, 0.6358], ["Al", 0.5136, 0.4681, 0.7956], ["Al", 0.9049, 0.8674, 0.7504], ["Al", 0.6082, 0.9074, 0.8264], ["O", 0.9201, 0.3089, 0.8326], ["Al", 0.2976, 0.9738, 0.8481], ["O", 0.4868, 0.8361, 0.9097], ["O", 0.4927, 0.0986, 0.7607], ["N", 0.1033, 0.4167, 0.6745], ["Si", 0.5001, 0.5327, 0.6869], ["N", 0.0425, 0.1737, 0.8082], ["N", 0.1711, 0.8388, 0.9625], ["Al", 0.668, 0.6659, 0.9439], ["N", 0.9202, 0.0724, 0.8595], ["N", 0.6587, 0.593, 0.67], ["Al", 0.1573, 0.3309, 0.8955], ["N", 0.8532, 0.1666, 0.9581], ["O", 0.9512, 0.8274, 0.7174], ["N", 0.5931, 0.8934, 0.7398], ["O", 0.09, 0.8454, 0.6743], ["N", 0.4884, 0.6114, 0.7818], ["Al", 0.3273, 0.4931, 0.9473], ["Si", 0.7748, 0.0153, 0.883], ["N", 0.8215, 0.4498, 0.9085], ["N", 0.1433, 0.688, 0.9121], ["O", 0.0442, 0.884, 0.9172], ["N", 0.4929, 0.348, 0.9066], ["N", 0.1343, 0.9203, 0.8686], ["Al", 0.8271, 1.0, 0.9443], ["Al", 0.2722, 0.8944, 0.6834], ["Si", 0.4624, 0.2049, 0.7815], ["N", 0.4134, 0.3802, 0.8263], ["Al", 0.0363, 0.7573, 0.8464], ["Al", 0.9895, 0.4423, 0.6978], ["O", 0.0073, 0.0025, 0.9616], ["Al", 0.512, 0.6969, 0.7455], ["N", 0.4107, 0.3615, 0.6705], ["N", 0.2498, 0.7396, 0.6652], ["O", 0.2447, 0.3569, 0.7641], ["O", 0.0334, 0.9993, 0.6195], ["Al", 0.4773, 0.1537, 0.6377], ["Al", 0.8366, 0.5, 0.9461], ["Al", 0.0258, 0.9965, 0.8918], ["N", 0.8545, 0.9745, 0.9088], ["N", 0.6579, 0.8119, 0.627], ["N", 0.955, 0.0555, 0.7564], ["N", 0.9819, 0.4837, 0.6256], ["Al", 0.0256, 0.5329, 0.8938], ["O", 0.9758, 0.808, 0.7783], ["N", 0.4958, 0.5258, 0.7232], ["Al", 0.7249, 0.9695, 0.652], ["Al", 0.3337, 0.8317, 0.6327], ["Al", 0.0707, 0.6902, 0.652], ["N", 0.4336, 0.6313, 0.6742], ["N", 0.0038, 0.3519, 0.9068], ["O", 0.1548, 0.3387, 0.8569]]}, "definitions": "The barrier for holes is the channel's valence edge less the insulator's, and that for electrons is the insulator's conduction edge less the channel's. By our own rule, the glass's valence edge passes over one filled level for every 20 anions, which in oxides usually puts it 0.2 to 0.7 eV under the highest, and with nitrogen can put it further. Its conduction edge passes over up to as many empty levels that are spread over fewer than ten atoms.", "run_times": ["r²SCAN and HSE06 on the channel's crystal (4 atoms): 11 s on 16 vCPUs (Intel Xeon).", "melt, quench and vibrations of the glass with PET-MAD, 6 runs (131 atoms): 1,209 to 3,843 s each on 4 vCPUs (AMD EPYC, Intel Xeon).", "r²SCAN relaxation of the glass in the DFT code, 6 runs (131 atoms): 107 to 351 s each on 16 vCPUs (AMD EPYC, Intel Xeon).", "levels of the glass in the DFT code, once with HSE06 and twice with dielectric-dependent PBE0, 6 runs (131 atoms): 126 to 212 s each on 16 vCPUs (AMD EPYC, Intel Xeon).", "melt and quench of the insulator on the channel with PET-MAD, 10 runs (325 atoms): 1,555 to 1,961 s each on 16 vCPUs (AMD EPYC).", "r²SCAN relaxation of the stack in the DFT code, 10 runs (415 atoms): 449 to 1,311 s each on 16 vCPUs (Intel Xeon)."]}